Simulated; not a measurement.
{"material": "amorphous Ho₀.₆Ta₀.₄O₁.₉ on GaN", "family": "amorphous insulators on GaN and silicon carbide", "design": {"channel": "GaN", "host": "Ho", "guest": "Ta", "share": 0.4, "nitrogen": 0}, "what": "one periodic stack of amorphous Ho₀.₆Ta₀.₄O₁.₉ and GaN(0001), with two interfaces", "formula": "Ga120Ho22Ta14H18N120O77", "method": "Quenched from the melt with the learned potential PET-MAD, and partly relaxed in r²SCAN (our DFT code) with the channel's inner planes held. The barriers use this stack's line-up, HSE06 edges for the channel, and dielectric-dependent PBE0 edges for the vibrating glass. The channel is two mirrored halves, whose backs are capped with hydrogen and face each other across a gap.", "check_against_measurements": {"summary": "Barriers for holes were compared with 18 photoemission values from three groups, mostly of simple oxides on GaN. A change of insulator within one group's values was 0.63 eV off, against 1.03 eV for predicting no change, but among the metal oxides alone it was hardly better than predicting no change. Barriers for electrons failed the same check (1.6 eV off, no better than no change), and oxynitrides, the interface's own dipole and the other properties are unchecked.", "properties": {"barrier for holes": {"bar": "missed, with an error in a change of 0.63 eV, where 0.5 was allowed and predicting no change gives 1.03", "least_change_taken_as_resolved": "0.65 eV"}}, "failed": {"barrier for electrons": "an error in a change of 1.63 eV, against a bar of 0.50 and 1.60 for predicting no change"}}, "known_limit": "Against 12 measured cases on GaN and SiC, ten of this method's conduction edges were within about 0.8 eV, as often high as low. MgO's was about 3 eV too low, and that of an oxide of Al and Ti 1.5 eV too high. So a change in the barrier for electrons between insulators was no better than predicting none. Where our DFT code holds a lanthanide's 4f shell in the core, it uses pslibrary's PAW files with an added f projector. That projector was set by agreement with VASP, so a repeat in VASP isn't wholly independent.", "caveats": ["The learned potential treated Ho as Y. DFT has Ho with its 4f shell in the core, so the edges leave out any 4f levels.", "By our own rule, a cell is partly crystallised if its cations' strongest Bragg peak is over half a perfect crystal's. Glassy ones have 0.15 to 0.4 of it, and some lie between.", "The hybrid's gaps of these glasses can miss those of real films by about 2 eV either way. Silica's is 9.9 eV against a measured 8.9 (Afanas'ev and Stesmans, 2000), and MgO's barriers on GaN are 2.3 eV for holes and 0.1 for electrons, against a measured 1.2 and 2.8 (Supardan and colleagues, 2019)."], "quench_ps": 13.8, "partly_crystallised": false, "strongest_bragg_peak_of_the_cations": 0.201, "barriers_ev": {"electrons": 2.297, "holes": 0.51}, "r2scan_gap_at_one_k_point_ev": 2.126, "largest_force_left_ev_angstrom": 0.059, "structure_from_learned_potential": {"lattice_angstrom": [[9.567, 5.524, 0.0], [-9.567, 5.524, 0.0], [0.0, 0.0, 46.993]], "sites_fractional": [["Ga", 0.9999, 0.5031, 0.5958], ["Ga", 0.1652, 0.8352, 0.5956], ["Ga", 0.9963, 0.9994, 0.5909], ["Ga", 0.1585, 0.3343, 0.5965], ["Ga", 0.3246, 0.6665, 0.5975], ["Ga", 0.3313, 0.1655, 0.5951], ["Ga", 0.4972, 0.4985, 0.598], ["Ga", 0.66, 0.8251, 0.6003], ["Ga", 0.5028, 0.9951, 0.5966], ["Ga", 0.6579, 0.3277, 0.5957], ["Ga", 0.8272, 0.6616, 0.5979], ["Ga", 0.8313, 0.173, 0.599], ["N", 0.1632, 0.6686, 0.5817], ["N", 0.3348, 0.9991, 0.583], ["N", 0.1623, 0.1668, 0.5828], ["N", 0.33, 0.4999, 0.5847], ["N", 0.4982, 0.8263, 0.5837], ["N", 0.495, 0.3346, 0.5823], ["N", 0.6633, 0.6644, 0.5838], ["N", 0.8268, 0.9988, 0.5863], ["N", 0.6657, 0.1639, 0.5827], ["N", 0.8289, 0.4979, 0.5836], ["N", 0.9931, 0.8306, 0.5834], ["N", 0.9953, 0.3344, 0.5826], ["Ga", 0.1667, 0.6665, 0.5411], ["Ga", 0.3343, 0.9998, 0.5416], ["Ga", 0.1675, 0.1682, 0.5409], ["Ga", 0.3337, 0.5007, 0.5425], ["Ga", 0.4997, 0.8319, 0.5422], ["Ga", 0.5001, 0.3345, 0.5413], ["Ga", 0.666, 0.6664, 0.5423], ["Ga", 0.8299, 0.9997, 0.5422], ["Ga", 0.6668, 0.1663, 0.5417], ["Ga", 0.8328, 0.4997, 0.542], ["Ga", 0.9988, 0.8312, 0.5411], ["Ga", 0.9991, 0.3334, 0.5416], ["N", 0.0, 0.5, 0.5282], ["N", 0.1667, 0.8333, 0.5282], ["N", 0.0, 0.0, 0.5282], ["N", 0.1667, 0.3333, 0.5282], ["N", 0.3333, 0.6667, 0.5282], ["N", 0.3333, 0.1667, 0.5282], ["N", 0.5, 0.5, 0.5282], ["N", 0.6667, 0.8333, 0.5282], ["N", 0.5, 0.0, 0.5282], ["N", 0.6667, 0.3333, 0.5282], ["N", 0.8333, 0.6667, 0.5282], ["N", 0.8333, 0.1667, 0.5282], ["Ga", 0.0, 0.5, 0.4865], ["Ga", 0.1667, 0.8333, 0.4865], ["Ga", 0.0, 0.0, 0.4865], ["Ga", 0.1667, 0.3333, 0.4865], ["Ga", 0.3333, 0.6667, 0.4865], ["Ga", 0.3333, 0.1667, 0.4865], ["Ga", 0.5, 0.5, 0.4865], ["Ga", 0.6667, 0.8333, 0.4865], ["Ga", 0.5, 0.0, 0.4865], ["Ga", 0.6667, 0.3333, 0.4865], ["Ga", 0.8333, 0.6667, 0.4865], ["Ga", 0.8333, 0.1667, 0.4865], ["N", 0.1667, 0.6667, 0.4729], ["N", 0.3333, 1.0, 0.4729], ["N", 0.1667, 0.1667, 0.4729], ["N", 0.3333, 0.5, 0.4729], ["N", 0.5, 0.8333, 0.4729], ["N", 0.5, 0.3333, 0.4729], ["N", 0.6667, 0.6667, 0.4729], ["N", 0.8333, 1.0, 0.4729], ["N", 0.6667, 0.1667, 0.4729], ["N", 0.8333, 0.5, 0.4729], ["N", 0.0, 0.8333, 0.4729], ["N", 1.0, 0.3333, 0.4729], ["Ga", 0.1667, 0.6667, 0.4313], ["Ga", 0.3333, 1.0, 0.4313], ["Ga", 0.1667, 0.1667, 0.4313], ["Ga", 0.3333, 0.5, 0.4313], ["Ga", 0.5, 0.8333, 0.4313], ["Ga", 0.5, 0.3333, 0.4313], ["Ga", 0.6667, 0.6667, 0.4313], ["Ga", 0.8333, 1.0, 0.4313], ["Ga", 0.6667, 0.1667, 0.4313], ["Ga", 0.8333, 0.5, 0.4313], ["Ga", 0.0, 0.8333, 0.4313], ["Ga", 1.0, 0.3333, 0.4313], ["N", 0.0, 0.5, 0.4176], ["N", 0.1667, 0.8333, 0.4176], ["N", 0.0, 0.0, 0.4176], ["N", 0.1667, 0.3333, 0.4176], ["N", 0.3333, 0.6667, 0.4176], ["N", 0.3333, 0.1667, 0.4176], ["N", 0.5, 0.5, 0.4176], ["N", 0.6667, 0.8333, 0.4176], ["N", 0.5, 0.0, 0.4176], ["N", 0.6667, 0.3333, 0.4176], ["N", 0.8333, 0.6667, 0.4176], ["N", 0.8333, 0.1667, 0.4176], ["Ga", 0.0, 0.5, 0.376], ["Ga", 0.1667, 0.8333, 0.376], ["Ga", 0.0, 0.0, 0.376], ["Ga", 0.1667, 0.3333, 0.376], ["Ga", 0.3333, 0.6667, 0.376], ["Ga", 0.3333, 0.1667, 0.376], ["Ga", 0.5, 0.5, 0.376], ["Ga", 0.6667, 0.8333, 0.376], ["Ga", 0.5, 0.0, 0.376], ["Ga", 0.6667, 0.3333, 0.376], ["Ga", 0.8333, 0.6667, 0.376], ["Ga", 0.8333, 0.1667, 0.376], ["N", 0.1667, 0.6667, 0.3624], ["N", 0.3333, 1.0, 0.3624], ["N", 0.1667, 0.1667, 0.3624], ["N", 0.3333, 0.5, 0.3624], ["N", 0.5, 0.8333, 0.3624], ["N", 0.5, 0.3333, 0.3624], ["N", 0.6667, 0.6667, 0.3624], ["N", 0.8333, 1.0, 0.3624], ["N", 0.6667, 0.1667, 0.3624], ["N", 0.8333, 0.5, 0.3624], ["N", 0.0, 0.8333, 0.3624], ["N", 1.0, 0.3333, 0.3624], ["H", 0.3333, 1.0, 0.3407], ["H", 0.1667, 0.1667, 0.3407], ["H", 0.3333, 0.5, 0.3407], ["H", 0.5, 0.8333, 0.3407], ["H", 0.6667, 0.6667, 0.3407], ["H", 0.6667, 0.1667, 0.3407], ["H", 0.8333, 0.5, 0.3407], ["H", 0.0, 0.8333, 0.3407], ["H", 1.0, 0.3333, 0.3407], ["Ga", 0.0033, 0.4981, 0.0006], ["Ga", 0.1668, 0.8278, 0.0009], ["Ga", 0.0016, 0.996, 0.0016], ["Ga", 0.1665, 0.3289, 0.9999], ["Ga", 0.3369, 0.6697, 0.0017], ["Ga", 0.3353, 0.1617, 0.003], ["Ga", 0.4951, 0.5028, 0.9929], ["Ga", 0.6656, 0.8337, 0.0015], ["Ga", 0.5013, 0.9968, 0.9982], ["Ga", 0.667, 0.3324, 0.0064], ["Ga", 0.8328, 0.6688, 0.9982], ["Ga", 0.8381, 0.1659, 0.0013], ["N", 0.1667, 0.6628, 0.0151], ["N", 0.3357, 0.9946, 0.0139], ["N", 0.1686, 0.1646, 0.015], ["N", 0.3341, 0.498, 0.012], ["N", 0.501, 0.8351, 0.015], ["N", 0.5012, 0.3387, 0.0118], ["N", 0.6616, 0.6609, 0.0119], ["N", 0.8362, 0.9984, 0.0146], ["N", 0.6681, 0.166, 0.0139], ["N", 0.8352, 0.501, 0.0124], ["N", 0.9998, 0.8283, 0.0142], ["N", 0.0027, 0.3326, 0.014], ["Ga", 0.1671, 0.6665, 0.0558], ["Ga", 0.3339, 0.9982, 0.0553], ["Ga", 0.1661, 0.1664, 0.0558], ["Ga", 0.3343, 0.4996, 0.0543], ["Ga", 0.5001, 0.8339, 0.0557], ["Ga", 0.499, 0.3356, 0.0552], ["Ga", 0.6652, 0.6649, 0.054], ["Ga", 0.8338, 0.9993, 0.0557], ["Ga", 0.6664, 0.1646, 0.0558], ["Ga", 0.8355, 0.5024, 0.0554], ["Ga", 1.0, 0.8326, 0.0553], ["Ga", 0.001, 0.3334, 0.0554], ["N", 0.0, 0.5, 0.0689], ["N", 0.1667, 0.8333, 0.0689], ["N", 0.0, 0.0, 0.0689], ["N", 0.1667, 0.3333, 0.0689], ["N", 0.3333, 0.6667, 0.0689], ["N", 0.3333, 0.1667, 0.0689], ["N", 0.5, 0.5, 0.0689], ["N", 0.6667, 0.8333, 0.0689], ["N", 0.5, 0.0, 0.0689], ["N", 0.6667, 0.3333, 0.0689], ["N", 0.8333, 0.6667, 0.0689], ["N", 0.8333, 0.1667, 0.0689], ["Ga", 0.0, 0.5, 0.1105], ["Ga", 0.1667, 0.8333, 0.1105], ["Ga", 0.0, 0.0, 0.1105], ["Ga", 0.1667, 0.3333, 0.1105], ["Ga", 0.3333, 0.6667, 0.1105], ["Ga", 0.3333, 0.1667, 0.1105], ["Ga", 0.5, 0.5, 0.1105], ["Ga", 0.6667, 0.8333, 0.1105], ["Ga", 0.5, 0.0, 0.1105], ["Ga", 0.6667, 0.3333, 0.1105], ["Ga", 0.8333, 0.6667, 0.1105], ["Ga", 0.8333, 0.1667, 0.1105], ["N", 0.1667, 0.6667, 0.1242], ["N", 0.3333, 1.0, 0.1242], ["N", 0.1667, 0.1667, 0.1242], ["N", 0.3333, 0.5, 0.1242], ["N", 0.5, 0.8333, 0.1242], ["N", 0.5, 0.3333, 0.1242], ["N", 0.6667, 0.6667, 0.1242], ["N", 0.8333, 1.0, 0.1242], ["N", 0.6667, 0.1667, 0.1242], ["N", 0.8333, 0.5, 0.1242], ["N", 0.0, 0.8333, 0.1242], ["N", 1.0, 0.3333, 0.1242], ["Ga", 0.1667, 0.6667, 0.1658], ["Ga", 0.3333, 1.0, 0.1658], ["Ga", 0.1667, 0.1667, 0.1658], ["Ga", 0.3333, 0.5, 0.1658], ["Ga", 0.5, 0.8333, 0.1658], ["Ga", 0.5, 0.3333, 0.1658], ["Ga", 0.6667, 0.6667, 0.1658], ["Ga", 0.8333, 1.0, 0.1658], ["Ga", 0.6667, 0.1667, 0.1658], ["Ga", 0.8333, 0.5, 0.1658], ["Ga", 0.0, 0.8333, 0.1658], ["Ga", 1.0, 0.3333, 0.1658], ["N", 0.0, 0.5, 0.1794], ["N", 0.1667, 0.8333, 0.1794], ["N", 0.0, 0.0, 0.1794], ["N", 0.1667, 0.3333, 0.1794], ["N", 0.3333, 0.6667, 0.1794], ["N", 0.3333, 0.1667, 0.1794], ["N", 0.5, 0.5, 0.1794], ["N", 0.6667, 0.8333, 0.1794], ["N", 0.5, 0.0, 0.1794], ["N", 0.6667, 0.3333, 0.1794], ["N", 0.8333, 0.6667, 0.1794], ["N", 0.8333, 0.1667, 0.1794], ["Ga", 0.0, 0.5, 0.2211], ["Ga", 0.1667, 0.8333, 0.2211], ["Ga", 0.0, 0.0, 0.2211], ["Ga", 0.1667, 0.3333, 0.2211], ["Ga", 0.3333, 0.6667, 0.2211], ["Ga", 0.3333, 0.1667, 0.2211], ["Ga", 0.5, 0.5, 0.2211], ["Ga", 0.6667, 0.8333, 0.2211], ["Ga", 0.5, 0.0, 0.2211], ["Ga", 0.6667, 0.3333, 0.2211], ["Ga", 0.8333, 0.6667, 0.2211], ["Ga", 0.8333, 0.1667, 0.2211], ["N", 0.1667, 0.6667, 0.2347], ["N", 0.3333, 1.0, 0.2347], ["N", 0.1667, 0.1667, 0.2347], ["N", 0.3333, 0.5, 0.2347], ["N", 0.5, 0.8333, 0.2347], ["N", 0.5, 0.3333, 0.2347], ["N", 0.6667, 0.6667, 0.2347], ["N", 0.8333, 1.0, 0.2347], ["N", 0.6667, 0.1667, 0.2347], ["N", 0.8333, 0.5, 0.2347], ["N", 0.0, 0.8333, 0.2347], ["N", 1.0, 0.3333, 0.2347], ["H", 0.3333, 1.0, 0.2564], ["H", 0.1667, 0.1667, 0.2564], ["H", 0.3333, 0.5, 0.2564], ["H", 0.5, 0.8333, 0.2564], ["H", 0.6667, 0.6667, 0.2564], ["H", 0.6667, 0.1667, 0.2564], ["H", 0.8333, 0.5, 0.2564], ["H", 0.0, 0.8333, 0.2564], ["H", 1.0, 0.3333, 0.2564], ["Ho", 0.8821, 0.6365, 0.7234], ["O", 0.856, 0.0891, 0.691], ["O", 0.1113, 0.1134, 0.7426], ["O", 0.6441, 0.785, 0.6396], ["O", 0.5788, 0.4607, 0.7988], ["Ho", 0.2928, 0.9162, 0.7253], ["Ho", 0.5054, 0.7116, 0.8497], ["O", 0.0237, 0.5048, 0.9613], ["O", 0.155, 0.7923, 0.9623], ["O", 0.8755, 0.692, 0.7678], ["O", 0.9933, 0.7143, 0.8444], ["O", 0.2221, 0.2365, 0.8286], ["Ta", 0.3308, 0.0015, 0.8136], ["O", 0.5215, 0.6564, 0.6877], ["O", 0.293, 0.6823, 0.6357], ["O", 0.7796, 0.7615, 0.6975], ["Ta", 0.9905, 0.2291, 0.6669], ["O", 0.29, 0.0143, 0.852], ["O", 0.5242, 0.0665, 0.8061], ["O", 0.6411, 0.2187, 0.6878], ["O", 0.8595, 0.209, 0.6376], ["O", 0.3849, 0.2342, 0.6929], ["O", 0.634, 0.3005, 0.6336], ["O", 0.4844, 0.5193, 0.9523], ["O", 0.2677, 0.8072, 0.8173], ["Ho", 0.4595, 0.1119, 0.6576], ["O", 0.9741, 0.6289, 0.6808], ["O", 0.1312, 0.026, 0.9124], ["O", 0.8446, 0.1616, 0.9626], ["O", 0.0752, 0.1125, 0.6683], ["O", 0.2784, 0.7888, 0.7604], ["Ho", 0.6966, 0.0035, 0.8055], ["Ta", 0.6381, 0.7926, 0.7207], ["Ho", 0.3015, 0.3123, 0.6591], ["O", 0.5453, 0.7815, 0.8028], ["Ho", 0.1865, 0.1607, 0.8732], ["O", 0.7524, 0.1763, 0.7705], ["Ta", 0.8733, 0.7688, 0.8606], ["O", 0.3208, 0.4177, 0.8739], ["O", 0.557, 0.6797, 0.752], ["Ho", 0.7075, 0.7027, 0.7901], ["O", 0.9448, 0.3604, 0.6891], ["Ho", 0.0615, 0.0809, 0.7883], ["O", 0.5235, 0.6403, 0.8984], ["O", 0.0353, 0.575, 0.7395], ["Ho", 0.1628, 0.4161, 0.8424], ["O", 0.8319, 0.6858, 0.9595], ["O", 0.2244, 0.5206, 0.9188], ["Ho", 0.7566, 0.1589, 0.7224], ["Ho", 0.8077, 0.4144, 0.6616], ["Ho", 0.2737, 0.3195, 0.7314], ["O", 0.1673, 0.3507, 0.6931], ["Ho", 0.0171, 0.8192, 0.9329], ["O", 0.3159, 0.8903, 0.6783], ["Ta", 0.1364, 0.6961, 0.6583], ["O", 0.2649, 0.5206, 0.7378], ["O", 0.8436, 0.4249, 0.7942], ["O", 0.8489, 0.9298, 0.7975], ["O", 0.1381, 0.8307, 0.6339], ["O", 0.3372, 0.6955, 0.963], ["Ho", 0.07, 0.7036, 0.785], ["O", 0.66, 0.8504, 0.9633], ["Ho", 0.4639, 0.8057, 0.6655], ["Ta", 0.1976, 0.1547, 0.9448], ["Ho", 0.6179, 0.281, 0.78], ["O", 0.769, 0.9304, 0.9157], ["Ta", 0.6983, 0.0304, 0.9409], ["O", 0.3907, 0.1923, 0.7962], ["O", 0.035, 0.9944, 0.963], ["O", 0.255, 0.341, 0.7766], ["O", 0.5568, 0.9016, 0.7103], ["O", 0.49, 0.378, 0.7428], ["Ta", 0.6548, 0.6329, 0.6627], ["O", 0.7927, 0.64, 0.6371], ["O", 0.3377, 0.1482, 0.964], ["O", 0.158, 0.9434, 0.7924], ["O", 0.1203, 0.5137, 0.7954], ["O", 0.4962, 0.1336, 0.7369], ["O", 0.1417, 0.3296, 0.6352], ["O", 0.9629, 0.2283, 0.8081], ["O", 0.6574, 0.943, 0.8505], ["Ta", 0.3803, 0.3614, 0.8043], ["O", 0.0094, 0.5306, 0.6347], ["Ta", 0.1766, 0.6398, 0.9418], ["O", 0.4962, 0.4956, 0.6389], ["Ho", 0.9824, 0.9828, 0.7083], ["O", 0.7052, 0.6929, 0.8409], ["O", 0.3762, 0.5229, 0.8193], ["Ta", 0.561, 0.306, 0.7157], ["O", 0.7934, 0.9414, 0.7373], ["O", 0.1357, 0.7236, 0.9095], ["O", 0.3269, 0.167, 0.6334], ["O", 0.7401, 0.3867, 0.7345], ["O", 0.2187, 0.6324, 0.6893], ["Ho", 0.1993, 0.7751, 0.8635], ["Ho", 0.8264, 0.0664, 0.8788], ["O", 0.9871, 0.3122, 0.7426], ["Ta", 0.1097, 0.4884, 0.7162], ["O", 0.5402, 0.0157, 0.9602], ["Ho", 0.6801, 0.7137, 0.9333], ["O", 0.3182, 0.2828, 0.9151], ["O", 0.075, 0.8524, 0.7198], ["O", 0.6634, 0.4853, 0.6865], ["O", 0.7131, 0.129, 0.9082], ["O", 0.8447, 0.7182, 0.899], ["O", 0.9635, 0.9614, 0.8614], ["Ho", 0.3493, 0.6523, 0.7783], ["O", 0.0398, 0.2404, 0.8718], ["Ta", 0.3642, 0.4777, 0.9117], ["Ta", 0.9482, 0.346, 0.7813], ["O", 0.2777, 0.6385, 0.8592], ["O", 0.521, 0.9813, 0.6349], ["O", 0.1691, 0.294, 0.9614]]}, "structure_after_r2scan": {"lattice_angstrom": [[9.567, 5.524, 0.0], [-9.567, 5.524, 0.0], [0.0, 0.0, 46.993]], "sites_fractional": [["Ga", 0.001, 0.5045, 0.5963], ["Ga", 0.1666, 0.8366, 0.5959], ["Ga", 0.9979, 0.0002, 0.5914], ["Ga", 0.1601, 0.3356, 0.5972], ["Ga", 0.3265, 0.6683, 0.5979], ["Ga", 0.3332, 0.167, 0.5959], ["Ga", 0.4985, 0.4994, 0.5987], ["Ga", 0.6615, 0.8266, 0.6002], ["Ga", 0.5041, 0.9968, 0.5972], ["Ga", 0.6606, 0.3293, 0.5961], ["Ga", 0.8279, 0.6622, 0.5982], ["Ga", 0.8329, 0.1728, 0.5993], ["N", 0.1645, 0.6699, 0.5821], ["N", 0.3361, 0.0007, 0.5833], ["N", 0.1639, 0.1679, 0.5832], ["N", 0.3315, 0.5015, 0.5849], ["N", 0.4995, 0.8282, 0.5838], ["N", 0.4971, 0.3359, 0.5826], ["N", 0.6641, 0.6651, 0.584], ["N", 0.8283, 0.9993, 0.5859], ["N", 0.6675, 0.1649, 0.583], ["N", 0.8306, 0.4993, 0.5836], ["N", 0.9943, 0.8312, 0.5835], ["N", 0.9968, 0.3359, 0.583], ["Ga", 0.1668, 0.6666, 0.5414], ["Ga", 0.3346, 0.0001, 0.5419], ["Ga", 0.1678, 0.1684, 0.5413], ["Ga", 0.3339, 0.5009, 0.5428], ["Ga", 0.4998, 0.8323, 0.5425], ["Ga", 0.5003, 0.3348, 0.5417], ["Ga", 0.6659, 0.6663, 0.5426], ["Ga", 0.8301, 0.9998, 0.5424], ["Ga", 0.6669, 0.1664, 0.542], ["Ga", 0.833, 0.4999, 0.5422], ["Ga", 0.9988, 0.8312, 0.5414], ["Ga", 0.9993, 0.3337, 0.5419], ["N", 0.0, 0.5, 0.5282], ["N", 0.1667, 0.8333, 0.5282], ["N", 0.0, 0.0, 0.5282], ["N", 0.1667, 0.3333, 0.5282], ["N", 0.3333, 0.6667, 0.5282], ["N", 0.3333, 0.1667, 0.5282], ["N", 0.5, 0.5, 0.5282], ["N", 0.6667, 0.8333, 0.5282], ["N", 0.5, 0.0, 0.5282], ["N", 0.6667, 0.3333, 0.5282], ["N", 0.8333, 0.6667, 0.5282], ["N", 0.8333, 0.1667, 0.5282], ["Ga", 0.0, 0.5, 0.4865], ["Ga", 0.1667, 0.8333, 0.4865], ["Ga", 0.0, 0.0, 0.4865], ["Ga", 0.1667, 0.3333, 0.4865], ["Ga", 0.3333, 0.6667, 0.4865], ["Ga", 0.3333, 0.1667, 0.4865], ["Ga", 0.5, 0.5, 0.4865], ["Ga", 0.6667, 0.8333, 0.4865], ["Ga", 0.5, 0.0, 0.4865], ["Ga", 0.6667, 0.3333, 0.4865], ["Ga", 0.8333, 0.6667, 0.4865], ["Ga", 0.8333, 0.1667, 0.4865], ["N", 0.1667, 0.6667, 0.4729], ["N", 0.3333, 1.0, 0.4729], ["N", 0.1667, 0.1667, 0.4729], ["N", 0.3333, 0.5, 0.4729], ["N", 0.5, 0.8333, 0.4729], ["N", 0.5, 0.3333, 0.4729], ["N", 0.6667, 0.6667, 0.4729], ["N", 0.8333, 1.0, 0.4729], ["N", 0.6667, 0.1667, 0.4729], ["N", 0.8333, 0.5, 0.4729], ["N", 0.0, 0.8333, 0.4729], ["N", 1.0, 0.3333, 0.4729], ["Ga", 0.1667, 0.6667, 0.4313], ["Ga", 0.3333, 1.0, 0.4313], ["Ga", 0.1667, 0.1667, 0.4313], ["Ga", 0.3333, 0.5, 0.4313], ["Ga", 0.5, 0.8333, 0.4313], ["Ga", 0.5, 0.3333, 0.4313], ["Ga", 0.6667, 0.6667, 0.4313], ["Ga", 0.8333, 1.0, 0.4313], ["Ga", 0.6667, 0.1667, 0.4313], ["Ga", 0.8333, 0.5, 0.4313], ["Ga", 0.0, 0.8333, 0.4313], ["Ga", 1.0, 0.3333, 0.4313], ["N", 0.0, 0.5, 0.4176], ["N", 0.1667, 0.8333, 0.4176], ["N", 0.0, 0.0, 0.4176], ["N", 0.1667, 0.3333, 0.4176], ["N", 0.3333, 0.6667, 0.4176], ["N", 0.3333, 0.1667, 0.4176], ["N", 0.5, 0.5, 0.4176], ["N", 0.6667, 0.8333, 0.4176], ["N", 0.5, 0.0, 0.4176], ["N", 0.6667, 0.3333, 0.4176], ["N", 0.8333, 0.6667, 0.4176], ["N", 0.8333, 0.1667, 0.4176], ["Ga", 0.0, 0.5, 0.376], ["Ga", 0.1667, 0.8333, 0.376], ["Ga", 0.0, 0.0, 0.376], ["Ga", 0.1667, 0.3333, 0.376], ["Ga", 0.3333, 0.6667, 0.376], ["Ga", 0.3333, 0.1667, 0.376], ["Ga", 0.5, 0.5, 0.376], ["Ga", 0.6667, 0.8333, 0.376], ["Ga", 0.5, 0.0, 0.376], ["Ga", 0.6667, 0.3333, 0.376], ["Ga", 0.8333, 0.6667, 0.376], ["Ga", 0.8333, 0.1667, 0.376], ["N", 0.1667, 0.6667, 0.3624], ["N", 0.3333, 1.0, 0.3624], ["N", 0.1667, 0.1667, 0.3624], ["N", 0.3333, 0.5, 0.3624], ["N", 0.5, 0.8333, 0.3624], ["N", 0.5, 0.3333, 0.3624], ["N", 0.6667, 0.6667, 0.3624], ["N", 0.8333, 1.0, 0.3624], ["N", 0.6667, 0.1667, 0.3624], ["N", 0.8333, 0.5, 0.3624], ["N", 0.0, 0.8333, 0.3624], ["N", 1.0, 0.3333, 0.3624], ["H", 0.3333, 1.0, 0.3407], ["H", 0.1667, 0.1667, 0.3407], ["H", 0.3333, 0.5, 0.3407], ["H", 0.5, 0.8333, 0.3407], ["H", 0.6667, 0.6667, 0.3407], ["H", 0.6667, 0.1667, 0.3407], ["H", 0.8333, 0.5, 0.3407], ["H", 0.0, 0.8333, 0.3407], ["H", 1.0, 0.3333, 0.3407], ["Ga", 0.0047, 0.5009, 1.0], ["Ga", 0.1673, 0.8305, 0.0005], ["Ga", 0.004, 0.9994, 0.001], ["Ga", 0.1681, 0.3318, 0.9996], ["Ga", 0.3372, 0.6725, 0.0011], ["Ga", 0.3368, 0.1647, 0.0024], ["Ga", 0.4975, 0.5076, 0.9924], ["Ga", 0.6672, 0.8369, 0.0009], ["Ga", 0.503, 0.9995, 0.9979], ["Ga", 0.6681, 0.3348, 0.0059], ["Ga", 0.8346, 0.6728, 0.9974], ["Ga", 0.8394, 0.1685, 0.0013], ["N", 0.1674, 0.6654, 0.0149], ["N", 0.3371, 0.9974, 0.0135], ["N", 0.1705, 0.1674, 0.0149], ["N", 0.3357, 0.5015, 0.0118], ["N", 0.5022, 0.8374, 0.0147], ["N", 0.5026, 0.3414, 0.0117], ["N", 0.6636, 0.6646, 0.0117], ["N", 0.8381, 0.0011, 0.0143], ["N", 0.6695, 0.1685, 0.0139], ["N", 0.8365, 0.504, 0.012], ["N", 0.0011, 0.8315, 0.0141], ["N", 0.0042, 0.3356, 0.0138], ["Ga", 0.1672, 0.6668, 0.0556], ["Ga", 0.3339, 0.9985, 0.055], ["Ga", 0.1662, 0.1666, 0.0556], ["Ga", 0.3345, 0.5002, 0.054], ["Ga", 0.5002, 0.8341, 0.0554], ["Ga", 0.499, 0.336, 0.0549], ["Ga", 0.6654, 0.6654, 0.0537], ["Ga", 0.834, 0.9995, 0.0554], ["Ga", 0.6664, 0.1649, 0.0557], ["Ga", 0.8358, 0.503, 0.0551], ["Ga", 0.0, 0.8329, 0.0551], ["Ga", 0.0013, 0.334, 0.0552], ["N", 0.0, 0.5, 0.0689], ["N", 0.1667, 0.8333, 0.0689], ["N", 0.0, 0.0, 0.0689], ["N", 0.1667, 0.3333, 0.0689], ["N", 0.3333, 0.6667, 0.0689], ["N", 0.3333, 0.1667, 0.0689], ["N", 0.5, 0.5, 0.0689], ["N", 0.6667, 0.8333, 0.0689], ["N", 0.5, 0.0, 0.0689], ["N", 0.6667, 0.3333, 0.0689], ["N", 0.8333, 0.6667, 0.0689], ["N", 0.8333, 0.1667, 0.0689], ["Ga", 0.0, 0.5, 0.1105], ["Ga", 0.1667, 0.8333, 0.1105], ["Ga", 0.0, 0.0, 0.1105], ["Ga", 0.1667, 0.3333, 0.1105], ["Ga", 0.3333, 0.6667, 0.1105], ["Ga", 0.3333, 0.1667, 0.1105], ["Ga", 0.5, 0.5, 0.1105], ["Ga", 0.6667, 0.8333, 0.1105], ["Ga", 0.5, 0.0, 0.1105], ["Ga", 0.6667, 0.3333, 0.1105], ["Ga", 0.8333, 0.6667, 0.1105], ["Ga", 0.8333, 0.1667, 0.1105], ["N", 0.1667, 0.6667, 0.1242], ["N", 0.3333, 1.0, 0.1242], ["N", 0.1667, 0.1667, 0.1242], ["N", 0.3333, 0.5, 0.1242], ["N", 0.5, 0.8333, 0.1242], ["N", 0.5, 0.3333, 0.1242], ["N", 0.6667, 0.6667, 0.1242], ["N", 0.8333, 1.0, 0.1242], ["N", 0.6667, 0.1667, 0.1242], ["N", 0.8333, 0.5, 0.1242], ["N", 0.0, 0.8333, 0.1242], ["N", 1.0, 0.3333, 0.1242], ["Ga", 0.1667, 0.6667, 0.1658], ["Ga", 0.3333, 1.0, 0.1658], ["Ga", 0.1667, 0.1667, 0.1658], ["Ga", 0.3333, 0.5, 0.1658], ["Ga", 0.5, 0.8333, 0.1658], ["Ga", 0.5, 0.3333, 0.1658], ["Ga", 0.6667, 0.6667, 0.1658], ["Ga", 0.8333, 1.0, 0.1658], ["Ga", 0.6667, 0.1667, 0.1658], ["Ga", 0.8333, 0.5, 0.1658], ["Ga", 0.0, 0.8333, 0.1658], ["Ga", 1.0, 0.3333, 0.1658], ["N", 0.0, 0.5, 0.1794], ["N", 0.1667, 0.8333, 0.1794], ["N", 0.0, 0.0, 0.1794], ["N", 0.1667, 0.3333, 0.1794], ["N", 0.3333, 0.6667, 0.1794], ["N", 0.3333, 0.1667, 0.1794], ["N", 0.5, 0.5, 0.1794], ["N", 0.6667, 0.8333, 0.1794], ["N", 0.5, 0.0, 0.1794], ["N", 0.6667, 0.3333, 0.1794], ["N", 0.8333, 0.6667, 0.1794], ["N", 0.8333, 0.1667, 0.1794], ["Ga", 0.0, 0.5, 0.2211], ["Ga", 0.1667, 0.8333, 0.2211], ["Ga", 0.0, 0.0, 0.2211], ["Ga", 0.1667, 0.3333, 0.2211], ["Ga", 0.3333, 0.6667, 0.2211], ["Ga", 0.3333, 0.1667, 0.2211], ["Ga", 0.5, 0.5, 0.2211], ["Ga", 0.6667, 0.8333, 0.2211], ["Ga", 0.5, 0.0, 0.2211], ["Ga", 0.6667, 0.3333, 0.2211], ["Ga", 0.8333, 0.6667, 0.2211], ["Ga", 0.8333, 0.1667, 0.2211], ["N", 0.1667, 0.6667, 0.2347], ["N", 0.3333, 1.0, 0.2347], ["N", 0.1667, 0.1667, 0.2347], ["N", 0.3333, 0.5, 0.2347], ["N", 0.5, 0.8333, 0.2347], ["N", 0.5, 0.3333, 0.2347], ["N", 0.6667, 0.6667, 0.2347], ["N", 0.8333, 1.0, 0.2347], ["N", 0.6667, 0.1667, 0.2347], ["N", 0.8333, 0.5, 0.2347], ["N", 0.0, 0.8333, 0.2347], ["N", 1.0, 0.3333, 0.2347], ["H", 0.3333, 1.0, 0.2564], ["H", 0.1667, 0.1667, 0.2564], ["H", 0.3333, 0.5, 0.2564], ["H", 0.5, 0.8333, 0.2564], ["H", 0.6667, 0.6667, 0.2564], ["H", 0.6667, 0.1667, 0.2564], ["H", 0.8333, 0.5, 0.2564], ["H", 0.0, 0.8333, 0.2564], ["H", 1.0, 0.3333, 0.2564], ["Ho", 0.8905, 0.6493, 0.7241], ["O", 0.8649, 0.1019, 0.6937], ["O", 0.1153, 0.1278, 0.7432], ["O", 0.6468, 0.7903, 0.6395], ["O", 0.587, 0.4746, 0.7979], ["Ho", 0.3033, 0.9332, 0.7252], ["Ho", 0.5129, 0.7249, 0.8482], ["O", 0.0246, 0.5103, 0.9608], ["O", 0.1545, 0.798, 0.962], ["O", 0.8833, 0.7022, 0.7682], ["O", 0.0017, 0.7293, 0.8455], ["O", 0.2323, 0.2515, 0.8285], ["Ta", 0.339, 0.0168, 0.8137], ["O", 0.5256, 0.6646, 0.6878], ["O", 0.2976, 0.6896, 0.6359], ["O", 0.7848, 0.7685, 0.6963], ["Ta", 0.9945, 0.2353, 0.6679], ["O", 0.2956, 0.0267, 0.852], ["O", 0.5335, 0.0824, 0.807], ["O", 0.649, 0.2317, 0.6882], ["O", 0.864, 0.2006, 0.6378], ["O", 0.3894, 0.2385, 0.6934], ["O", 0.6429, 0.306, 0.634], ["O", 0.4912, 0.5303, 0.9521], ["O", 0.274, 0.8219, 0.8168], ["Ho", 0.4692, 0.1218, 0.6584], ["O", 0.9806, 0.6389, 0.6814], ["O", 0.1351, 0.0349, 0.9119], ["O", 0.8496, 0.168, 0.9627], ["O", 0.0823, 0.1216, 0.6701], ["O", 0.2902, 0.8046, 0.7598], ["Ho", 0.7033, 0.0149, 0.8055], ["Ta", 0.6434, 0.7992, 0.7208], ["Ho", 0.3044, 0.3159, 0.66], ["O", 0.5521, 0.7969, 0.8024], ["Ho", 0.1916, 0.1736, 0.8727], ["O", 0.7605, 0.1859, 0.7705], ["Ta", 0.8791, 0.7829, 0.8601], ["O", 0.3266, 0.4284, 0.8731], ["O", 0.5594, 0.6883, 0.7524], ["Ho", 0.7171, 0.7189, 0.7891], ["O", 0.95, 0.3716, 0.6886], ["Ho", 0.0698, 0.0957, 0.7888], ["O", 0.528, 0.6525, 0.898], ["O", 0.0438, 0.5915, 0.7392], ["Ho", 0.172, 0.4283, 0.8414], ["O", 0.8358, 0.6958, 0.959], ["O", 0.2281, 0.5309, 0.9181], ["Ho", 0.7646, 0.1813, 0.7227], ["Ho", 0.8103, 0.4277, 0.6628], ["Ho", 0.2773, 0.3314, 0.7316], ["O", 0.1731, 0.3626, 0.6934], ["Ho", 0.0208, 0.8285, 0.932], ["O", 0.3257, 0.9021, 0.679], ["Ta", 0.1404, 0.702, 0.6583], ["O", 0.2695, 0.5321, 0.7378], ["O", 0.8439, 0.4281, 0.7954], ["O", 0.8572, 0.9448, 0.7979], ["O", 0.1443, 0.839, 0.6343], ["O", 0.3364, 0.7019, 0.9627], ["Ho", 0.0858, 0.7248, 0.7833], ["O", 0.6638, 0.857, 0.9628], ["Ho", 0.4657, 0.8132, 0.6664], ["Ta", 0.2024, 0.163, 0.9441], ["Ho", 0.625, 0.2902, 0.7802], ["O", 0.7767, 0.9411, 0.9154], ["Ta", 0.704, 0.0388, 0.9405], ["O", 0.3985, 0.2056, 0.7955], ["O", 0.0408, 0.0009, 0.9627], ["O", 0.2625, 0.3557, 0.7763], ["O", 0.5687, 0.9132, 0.7104], ["O", 0.4935, 0.3917, 0.7422], ["Ta", 0.6593, 0.6421, 0.6629], ["O", 0.7951, 0.6417, 0.6373], ["O", 0.3426, 0.1567, 0.9635], ["O", 0.165, 0.9584, 0.7925], ["O", 0.1274, 0.5308, 0.7945], ["O", 0.506, 0.1469, 0.7376], ["O", 0.1476, 0.3347, 0.6357], ["O", 0.9783, 0.2466, 0.8083], ["O", 0.6676, 0.9549, 0.8503], ["Ta", 0.3897, 0.3756, 0.8035], ["O", 0.0103, 0.536, 0.6352], ["Ta", 0.1765, 0.6466, 0.9411], ["O", 0.4982, 0.4995, 0.6393], ["Ho", 0.989, 0.9917, 0.7097], ["O", 0.7126, 0.7073, 0.8396], ["O", 0.3838, 0.537, 0.8187], ["Ta", 0.5659, 0.3186, 0.716], ["O", 0.8039, 0.9337, 0.7384], ["O", 0.1389, 0.7336, 0.909], ["O", 0.3347, 0.1746, 0.6341], ["O", 0.7466, 0.3974, 0.7349], ["O", 0.2269, 0.6443, 0.689], ["Ho", 0.2076, 0.7887, 0.8628], ["Ho", 0.8346, 0.0794, 0.8787], ["O", 0.9915, 0.3288, 0.7423], ["Ta", 0.1151, 0.5003, 0.7162], ["O", 0.5449, 0.0232, 0.9601], ["Ho", 0.6852, 0.7231, 0.9324], ["O", 0.3199, 0.2932, 0.9147], ["O", 0.0834, 0.8636, 0.7216], ["O", 0.6663, 0.4926, 0.6867], ["O", 0.7194, 0.1389, 0.9082], ["O", 0.8483, 0.7319, 0.8985], ["O", 0.9704, 0.9757, 0.8614], ["Ho", 0.3566, 0.6642, 0.7778], ["O", 0.0471, 0.2525, 0.8713], ["Ta", 0.3685, 0.4891, 0.9106], ["Ta", 0.9548, 0.3596, 0.7817], ["O", 0.2854, 0.6518, 0.8581], ["O", 0.5225, 0.9865, 0.6355], ["O", 0.1712, 0.2993, 0.9613]]}, "definitions": "The barrier for holes is the channel's valence edge less the insulator's, and that for electrons is the insulator's conduction edge less the channel's. By our own rule, the glass's valence edge passes over one filled level for every 20 anions, which in oxides usually puts it 0.2 to 0.7 eV under the highest, and with nitrogen can put it further. Its conduction edge passes over up to as many empty levels that are spread over fewer than ten atoms.", "run_times": ["r²SCAN and HSE06 on the channel's crystal in our DFT code (4 atoms): 11 s on 16 vCPUs (Intel Xeon).", "melt, quench and vibrations of the glass with PET-MAD, 6 runs (99 atoms): 1,888 to 2,299 s each on 4 vCPUs (AMD EPYC).", "r²SCAN relaxation of the glass in our DFT code, 6 runs (99 atoms): 182 to 586 s each on 16 vCPUs (Intel Xeon).", "levels of the glass in our DFT code, once with HSE06 and twice with dielectric-dependent PBE0, 6 runs (99 atoms): 315 to 493 s each on 16 vCPUs (Intel Xeon).", "melt and quench of the insulator on the channel with PET-MAD, 10 runs (281 atoms): 806 to 1,570 s each on 16 vCPUs (AMD EPYC, Intel Xeon).", "r²SCAN relaxation of the stack in our DFT code, 10 runs (371 atoms): 533 to 1,137 s each on 16 vCPUs (Intel Xeon)."]}